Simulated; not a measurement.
{"formula": "Y7Ga3N2", "space_group": "Cmmm", "property": "electric field gradients and quadrupole couplings", "method": {"name": "r²SCAN", "program": "dft", "known_error": "In our tests on 74 crystals, 83 quadrupole couplings of various elements lay typically 10% from the measured ones, and within 25% four times in five, though small ones can be far off."}, "notes": ["The gradients are for atoms at rest. Vzz is the tensor's principal value of largest size. A coupling is the size of eQVzz/h, for the isotope's tabulated quadrupole moment Q (Stone, IAEA, INDC(NDS)-0833, 2021). A site's number counts its element's sites in the structure's order."], "caution": "Some of these results are doubtful; see the notes after them.", "values": {"sites": {"Y1": {"Vzz_1e21_V_per_m2": -14.8, "asymmetry": 0.18}, "Y2": {"Vzz_1e21_V_per_m2": -5.16, "asymmetry": 0.57}, "Y3": {"Vzz_1e21_V_per_m2": -15.3, "asymmetry": 0.05}, "Y4": {"Vzz_1e21_V_per_m2": -20.3, "asymmetry": 0.04}, "Ga1": {"Vzz_1e21_V_per_m2": 0.79, "asymmetry": 0.2, "Vzz_axis": "along b", "isotope": "69Ga", "quadrupole_coupling_size_MHz": 3.28, "highest_NQR_line_MHz": 1.65}, "Ga2": {"Vzz_1e21_V_per_m2": 4.46, "asymmetry": 0.39, "Vzz_axis": "along b", "isotope": "69Ga", "quadrupole_coupling_size_MHz": 18.5, "highest_NQR_line_MHz": 9.45}, "N": {"Vzz_1e21_V_per_m2": -1.63, "asymmetry": 0.54, "isotope": "14N", "quadrupole_coupling_size_MHz": 0.808, "highest_NQR_line_MHz": 0.716}}}, "structure": {"cell": {"a": 4.761, "b": 23.852, "c": 4.621}, "sites": [["Y", "2a", 0, 0, 0], ["Y", "4i", 0, 0.2017, 0], ["Y", "4i", 0, 0.3962, 0], ["Y", "4j", 0, 0.0973, 0.5], ["Ga", "2c", 0.5, 0, 0.5], ["Ga", "4j", 0, 0.3104, 0.5], ["N", "4i", 0, 0.1, 0]], "relaxed_in": "r²SCAN", "starting_structure": "a guess, made by putting other elements into a known structure and scaling its cell"}, "ground_state": {"method": "r²SCAN", "program": "dft", "energy_above_hull_meV_per_atom": 77, "magnetic_order": "none"}, "notes_on_the_results": {"notes": ["By Löwdin's projections, Ga1's p orbital along the axis of Vzz holds 0.88 electrons, and the two across it 0.92 each on average; Ga2's p orbital along the axis of Vzz holds 0.76 electrons, and the two across it 0.90 each on average. These counts move charge from anions to cations, so they compare only between sites with like neighbours, and to about 0.03 electron. In our tests an imbalance of under 0.2 electron followed the gradient poorly.", "At Y1, Y2, Y3, Y4 and N, a coarser mesh of k-points may change the gradient by up to a quarter, or by 0.04 × 10²¹ V/m² where it is small."]}, "run_times": {"this_property": ["r²SCAN single point with electric field gradients, 2 runs (12 atoms): 9 s (432 k-points) and 14 s (720 k-points) on 16 vCPUs (AMD EPYC).", "r²SCAN single point (12 atoms, 432 k-points): 13 s on 16 vCPUs (AMD EPYC).", "Together these used 9.6 vCPU-minutes."]}}